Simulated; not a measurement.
{"formula": "HgGaTeCl", "space_group": "P3m1", "property": "relaxed structure and formation energy", "method": {"name": "r²SCAN+rVV10", "program": "our DFT code", "known_error": "On layered crystals in our tests, it missed measured formation enthalpies by 0.08 eV per atom and volumes by 1.9% on average. Its competing phases and elements may have used any of our builds. Put on one zero, their energies agreed within 0.13 meV per atom in nine of ten, but about one magnetic run in fifty ended in another state."}, "notes": ["A learned potential took the relaxation's first steps, and DFT finished it. No distortion of lower symmetry was looked for, except any that an order of spins or orbitals brings, so the crystal may be unstable against one.", "The values with spin–orbit coupling rest on a further run, with no atom moved. All the others leave it out. In our tests on six compounds, our DFT code and VASP differed by 0.01 eV per atom on average in the coupling's effect on the formation energy.", "The hull is built from a list of measured and predicted phases of these elements, in the same method. Most of those were relaxed by a learned potential and then loosely by DFT, which in a few left the potential's cell as it was.", "Our list of phases has no other structure of this formula, so none was compared.", "The gap in r²SCAN+rVV10 is typically 20 to 30% too narrow, by our tests."], "caution": "Some of these results are doubtful; see the notes after them.", "values": {"formation_energy_eV_per_atom": -0.553, "energy_above_hull_meV_per_atom": 105, "cohesive_energy_eV_per_atom": 2.45, "band_gap_eV": 1.94, "gap_is_direct": false, "least_direct_gap_eV": 2.12, "density_g_per_cm3": 5.63, "volume_Å3_per_atom": 31.94, "magnetic_order": "none", "formation_energy_with_spin_orbit_eV_per_atom": -0.527, "band_gap_with_spin_orbit_eV": 1.9, "least_direct_gap_with_spin_orbit_eV": 2.07, "dimensions_of_bonding": 2, "is_polar": true, "nearest_neighbours_Å": {"Ga–Cl": 2.15, "Ga–Te": 2.63, "Hg–Cl": 3.54}, "neighbours": {"Hg": "3 Cl at 3.54 Å [HgCl₃, with angles of 70°]", "Ga": "1 Cl at 2.15 Å and 3 Te at 2.63 Å [GaClTe₃ tetrahedron, angles 100 to 118°]", "Te": "3 Ga at 2.63 Å", "Cl": "1 Ga at 2.15 Å and 3 Hg at 3.54 Å"}, "shortest_distances_of_other_pairs_Å": {"Hg–Te": 3.8}, "lowest_mixture_of_other_formulas": [{"formula": "GaTeCl", "space_group": "Pnnm", "share_of_atoms": 0.75, "formation_energy_eV_per_atom": -0.877, "structure_is_from": "the Materials Project"}, {"formula": "Hg", "share_of_atoms": 0.25}], "energy_above_that_mixture_meV_per_atom": 105}, "structure": {"cell": {"a": 4.044, "c": 9.023}, "sites": [["Hg", "1a", 0, 0, 0], ["Ga", "1b", "1/3", "2/3", 0.4674], ["Te", "1c", "2/3", "1/3", 0.3321], ["Cl", "1b", "1/3", "2/3", 0.7054]], "relaxed_in": "r²SCAN+rVV10", "before_relaxation": {"source": "a calculated one from the Alexandria database", "space_group": "Cm", "cell": {"a": 7.164, "b": 4.135, "c": 10.605, "beta": 102.22}, "sites": [["Hg", "2a", 0, 0, 0], ["Ga", "2a", 0.1941, 0, 0.5558], ["Te", "2a", 0.5645, 0, 0.6742], ["Cl", "2a", 0.1288, 0, 0.3482]]}}, "notes_on_the_results": {"notes": ["The crystal's relaxation moved far from the starting structure.", "The crystal's relaxation began in space group Cm with 4 atoms in the primitive cell, and ended within 0.03 Å of the higher symmetry of space group P3m1.", "Through its 3 Cl, Hg shares corners with 6 Hg (Hg–Cl–Hg 70°) and 3 Ga. Through its 3 Te and 1 Cl, Ga shares corners with 3 Hg and 6 Ga (Ga–Te–Ga 100°).", "The strongest bonds, judged by their lengths, form layers, and the shortest contact between those is Hg–Te at 3.80 Å.", "The formation energy is relative to solid Hg, α-Ga, trigonal Te and Cl₂ molecules.", "No moments survive from a start with parallel spins.", "The band gap is indirect, from H to a point near k = (0, 0.42, 0.15). The least direct gap lies at a point near k = (0, 0.42, 0.16). Here k is in the reciprocal axes of the conventional cell."]}, "run_times": {"relaxation_and_ground_state": ["The learned potential PET-MAD, first guess at the structure, which DFT may not use (4 atoms): 12 s on 4 vCPUs (Intel Xeon).", "Our DFT code, r²SCAN+rVV10 single point, 2 runs (4 atoms): 6 s (50 k-points) and 14 s (72 k-points, spin-polarised) on 4 vCPUs (Intel Xeon).", "Our DFT code, r²SCAN+rVV10 relaxation, 2 runs (4 atoms, 72 k-points): 19 s (6 steps) and 28 s (9 steps) on 4 vCPUs (Intel Xeon).", "Our DFT code, r²SCAN+rVV10 relaxation (4 atoms, 288 k-points, 6 steps): 14 s on 16 vCPUs (Intel Xeon).", "Our DFT code, r²SCAN+rVV10 single point with band energies, 4 runs (4 atoms, 72 k-points): from 12 s (bands at 30 k-points) to 18 s (bands at 94 k-points) on 4 vCPUs (Intel Xeon), summing to 65 s.", "Our DFT code, r²SCAN+rVV10+SOC single point with band energies (4 atoms, 50 k-points, bands at 14 k-points): 21 s on 4 vCPUs (Intel Xeon).", "Together these used 15 vCPU-minutes."]}}